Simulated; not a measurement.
{"formula": "Ba2Ir2Ga2B", "space_group": "C2/m", "property": "Mössbauer parameters", "of": {"nucleus": "193Ir"}, "method": {"name": "r²SCAN", "program": "dft", "known_error": "These runs use's own PAW data, which differ from the ground state's."}, "notes": ["Spin–orbit coupling is left out, which can move the gradients at and beside Ir. In our tests it moved some heavy elements' by next to nothing, and Bi's in Bi₂Se₃ by over half."], "structure": {"cell": {"a": 11.987, "b": 4.466, "c": 8.032, "beta": 128.92}, "sites": [["Ba", "4i", 0.4357, 0, 0.6821], ["Ir", "4i", 0.1894, 0, 0.0793], ["Ga", "4i", 0.2033, 0, 0.7803], ["B", "2a", 0, 0, 0]], "relaxed_in": "r²SCAN", "starting_structure": "a calculated one from the Alexandria database"}, "values": {"sites": {"Ir": {"isomer_shift_mm_per_s": 0.95, "quadrupole_splitting_mm_per_s": 1.7, "Vzz_1e21_V_per_m2": 10.7, "asymmetry": 0.44, "Vzz_axis": "at 47° to its shortest bond (to B)"}}}, "ground_state": {"method": "r²SCAN", "program": "dft", "energy_above_hull_meV_per_atom": 0, "magnetic_order": "none"}, "notes_on_the_results": {"notes": ["The parameters are for atoms at rest. Velocities are for the γ ray of 73 keV. The splitting has the sign of eQVzz, for the ground level's tabulated quadrupole moment Q of +751 mb (Stone, IAEA, INDC(NDS)-0833, 2021).", "By Löwdin's projections in the DFT code, Ir's d orbitals hold 8.01 electrons, and dxy + dx²−y² − (dxz + dyz)/2 − dz² is −0.04, with z along the axis of Vzz. These counts move charge from anions to cations, so they compare only between sites with like neighbours, and to about 0.03 electron. A positive imbalance makes Vzz more positive, but uneven p orbitals, which aren't counted, often outweigh it.", "The isomer shift is against Ir metal, from the density at the nucleus by a straight line that is fitted to the measured shifts of 7 sites. So few sites make the known error itself unsure, and five of them are complex ions, which we calculated in salts of our own choice."]}, "run_times": {"this_property": ["r²SCAN single point with electric field gradients (7 atoms, 2,430 k-points): 34 s on 16 vCPUs (Intel Xeon).", "r²SCAN single point with electric field gradients on a coarser k-mesh as a check (7 atoms, 1,120 k-points): 74 s on 4 vCPUs (Intel Xeon).", "r²SCAN single point (7 atoms, 576 k-points): 14 s on 16 vCPUs (AMD EPYC).", "Together these used 18 vCPU-minutes."]}}